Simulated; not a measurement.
{"formula": "Sr3Mg2Cu2P4", "space_group": "P-3m1", "property": "effective masses", "method": {"name": "r²SCAN without spin–orbit coupling or phonons, as the bare bands' conductivity masses, averaged over each edge's carriers at 300 K", "program": "The DFT code and BoltzTraP2 26.3.1"}, "notes": ["A carrier's mass is the harmonic mean over directions.", "The distance to the next band is the least at one k-point, among the states within 0.1 eV of the edge.", "Spin–orbit coupling splits a degenerate valence top, and can make the holes' density-of-states mass lighter."], "caution": "Some of these results are doubtful; see the notes after them.", "structure": {"cell": {"a": 4.19, "c": 15.743}, "sites": [["Sr", "1a", 0, 0, 0], ["Sr", "2c", 0, 0, 0.2664], ["Mg", "2d", "1/3", "2/3", 0.4406], ["Cu", "2d", "1/3", "2/3", 0.8665], ["P", "2d", "1/3", "2/3", 0.1332], ["P", "2d", "1/3", "2/3", 0.6093]], "relaxed_in": "r²SCAN", "starting_structure": "a calculated one, made by putting other elements into a structure from the Materials Project or the Crystallography Open Database and relaxing it with the learned potential PET-OMat"}, "values": {"electron_mass_mₑ": 0.72, "electron_masses_by_direction_mₑ": {"in the ab plane": 0.64, "along c": 0.96}, "electron_density_of_states_mass_mₑ": 1.5, "effective_density_of_conduction_states_at_300_K_per_cm3": 4.5e+19, "conduction_bottom_at": "L", "distance_to_the_next_conduction_band_eV": 0.06, "hole_mass_mₑ": 0.35, "hole_masses_by_direction_mₑ": {"in the ab plane": 0.23, "along c": 38}, "hole_density_of_states_mass_mₑ": 0.98, "effective_density_of_valence_states_at_300_K_per_cm3": 2.4e+19, "valence_top_at": "Γ", "distance_to_the_next_valence_band_eV": 0.0}, "ground_state": {"method": "r²SCAN", "program": "dft", "energy_above_hull_meV_per_atom": 11, "magnetic_order": "none"}, "notes_on_the_results": {"notes": ["Two bands meet at the valence top.", "The gap of these bands, 0.50 eV, is well under HSE06's with spin–orbit coupling, 0.96, so a light band's mass is probably too light.", "The remaining notes are on the crystal's structure and ground state.", "At its size, the gap in r²SCAN is typically 20 to 40% too narrow, by our tests, and can be under half the real one."], "on_the_method": {"known_error": "These bands' gap is far from HSE06's, which our tests don't cover, and a light band's mass can then be off by a factor of two or more."}}, "run_times": {"this_property": ["r²SCAN single point with band energies (11 atoms, 144 k-points, bands at 36 k-points): 14 s on 4 vCPUs (AMD EPYC).", "r²SCAN single point with band energies, 5 runs (11 atoms, 144 k-points): from 11 s (bands at 103 k-points) to 30 s (bands at 320 k-points) on 16 vCPUs (AMD EPYC), summing to 91 s.", "BoltzTraP2, band interpolation and Boltzmann transport (11 atoms, 7 bands, 438 irreducible k-points): 33 s on 4 vCPUs (AMD EPYC).", "Together these used 27 vCPU-minutes."]}}